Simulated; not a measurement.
{"formula": "Rb2Mg(SO4)2·6H2O", "space_group": "P2_1/c", "property": "electric field gradients and quadrupole couplings", "method": {"name": "r²SCAN", "program": "dft", "known_error": "In our tests on 74 crystals, 83 quadrupole couplings of various elements lay typically 10% from the measured ones, and within 25% four times in five, though small ones can be far off."}, "notes": ["The gradients are for atoms at rest. Vzz is the tensor's principal value of largest size. A coupling is the size of eQVzz/h, for the isotope's tabulated quadrupole moment Q (Stone, IAEA, INDC(NDS)-0833, 2021). A site's number counts its element's sites in the structure's order.", "Our tests had no ²H. Where water or a CH₃, NH₃ or NH₄ group turns, a measured coupling is an average, and can be far smaller.", "The remaining notes are on the crystal's structure and ground state.", "The gap in r²SCAN is typically 20 to 30% too narrow, by our tests."], "caution": "Some of these results are doubtful; see the notes after them.", "structure": {"cell": {"a": 6.225, "b": 12.394, "c": 9.177, "beta": 105.71}, "sites": [["Rb", "4e", 0.3431, 0.1512, 0.629], ["Mg", "2a", 0, 0, 0], ["H", "4e", 0.0129, 0.6868, 0.6485], ["H", "4e", 0.0755, 0.5975, 0.7729], ["H", "4e", 0.087, 0.1272, 0.2426], ["H", "4e", 0.3191, 0.0933, 0.2155], ["H", "4e", 0.3269, 0.6427, 0.5257], ["H", "4e", 0.3417, 0.5602, 0.4011], ["S", "4e", 0.2726, 0.6384, 0.0975], ["O", "4e", 0.0169, 0.1113, 0.8307], ["O", "4e", 0.0601, 0.6765, 0.1249], ["O", "4e", 0.1625, 0.1105, 0.1647], ["O", "4e", 0.2268, 0.5748, 0.9564], ["O", "4e", 0.2955, 0.5673, 0.4945], ["O", "4e", 0.3945, 0.5688, 0.2253], ["O", "4e", 0.4162, 0.7324, 0.0887]], "relaxed_in": "r²SCAN", "starting_structure": "a calculated one from the Materials Project"}, "values": {"sites": {"Rb": {"Vzz_1e21_V_per_m2": 1.38, "asymmetry": 0.95, "isotope": "87Rb", "quadrupole_coupling_size_MHz": 4.46, "highest_NQR_line_MHz": 2.54}, "Mg": {"Vzz_1e21_V_per_m2": -0.97, "asymmetry": 0.49, "Vzz_axis": "towards a neighbouring O", "isotope": "25Mg", "quadrupole_coupling_size_MHz": 4.68, "highest_NQR_line_MHz": 1.35}, "H1": {"Vzz_1e21_V_per_m2": 3.3, "asymmetry": 0.11, "isotope": "2H", "quadrupole_coupling_size_MHz": 0.228, "highest_NQR_line_MHz": 0.178}, "H2": {"Vzz_1e21_V_per_m2": 3.25, "asymmetry": 0.11, "isotope": "2H", "quadrupole_coupling_size_MHz": 0.224, "highest_NQR_line_MHz": 0.175}, "H3": {"Vzz_1e21_V_per_m2": 3.5, "asymmetry": 0.11, "isotope": "2H", "quadrupole_coupling_size_MHz": 0.242, "highest_NQR_line_MHz": 0.188}, "H4": {"Vzz_1e21_V_per_m2": 3.27, "asymmetry": 0.12, "isotope": "2H", "quadrupole_coupling_size_MHz": 0.226, "highest_NQR_line_MHz": 0.176}, "H5": {"Vzz_1e21_V_per_m2": 3.28, "asymmetry": 0.13, "isotope": "2H", "quadrupole_coupling_size_MHz": 0.227, "highest_NQR_line_MHz": 0.178}, "H6": {"Vzz_1e21_V_per_m2": 3.43, "asymmetry": 0.13, "isotope": "2H", "quadrupole_coupling_size_MHz": 0.237, "highest_NQR_line_MHz": 0.185}, "S": {"Vzz_1e21_V_per_m2": -0.68, "asymmetry": 0.66, "isotope": "33S", "quadrupole_coupling_size_MHz": 1.14, "highest_NQR_line_MHz": 0.608}, "O1": {"Vzz_1e21_V_per_m2": -12.8, "asymmetry": 0.79, "isotope": "17O", "quadrupole_coupling_size_MHz": 7.95, "highest_NQR_line_MHz": 2.18}, "O2": {"Vzz_1e21_V_per_m2": 13.7, "asymmetry": 0.11, "isotope": "17O", "quadrupole_coupling_size_MHz": 8.48, "highest_NQR_line_MHz": 2.54}, "O3": {"Vzz_1e21_V_per_m2": -13.0, "asymmetry": 0.84, "isotope": "17O", "quadrupole_coupling_size_MHz": 8.02, "highest_NQR_line_MHz": 2.18}, "O4": {"Vzz_1e21_V_per_m2": 13.5, "asymmetry": 0.06, "isotope": "17O", "quadrupole_coupling_size_MHz": 8.34, "highest_NQR_line_MHz": 2.5}, "O5": {"Vzz_1e21_V_per_m2": -13.2, "asymmetry": 0.75, "isotope": "17O", "quadrupole_coupling_size_MHz": 8.19, "highest_NQR_line_MHz": 2.26}, "O6": {"Vzz_1e21_V_per_m2": 13.5, "asymmetry": 0.12, "isotope": "17O", "quadrupole_coupling_size_MHz": 8.37, "highest_NQR_line_MHz": 2.5}, "O7": {"Vzz_1e21_V_per_m2": 13.4, "asymmetry": 0.09, "isotope": "17O", "quadrupole_coupling_size_MHz": 8.29, "highest_NQR_line_MHz": 2.48}}}, "ground_state": {"method": "r²SCAN", "program": "dft", "energy_above_hull_meV_per_atom": 0, "magnetic_order": "none"}, "notes_on_the_results": {"notes": ["Where the asymmetry is near 1, Vzz's sign and axis say little."]}, "run_times": {"this_property": ["r²SCAN single point with electric field gradients (62 atoms, 60 k-points): 35 s on 16 vCPUs (Intel Xeon)."]}}